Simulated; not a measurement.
{"formula": "La4P3", "space_group": "I-43d", "property": "electric field gradients and quadrupole couplings", "method": {"name": "r²SCAN+rVV10", "program": "dft", "known_error": "In our tests on 74 crystals, 83 quadrupole couplings of various elements lay typically 10% from the measured ones, and within 25% four times in five, though small ones can be far off."}, "notes": ["The gradients are for atoms at rest. Vzz is the tensor's principal value of largest size. A coupling is the size of eQVzz/h, for the isotope's tabulated quadrupole moment Q (Stone, IAEA, INDC(NDS)-0833, 2021)."], "caution": "Some of these results are doubtful; see the notes after them.", "values": {"sites": {"La": {"Vzz_1e21_V_per_m2": -7.23, "asymmetry": 0.0, "Vzz_axis": "along ⟨111⟩", "isotope": "139La", "quadrupole_coupling_size_MHz": 36.0, "highest_NQR_line_MHz": 7.72}, "P": {"Vzz_1e21_V_per_m2": 2.07, "asymmetry": 0.0}}}, "structure": {"cell": {"a": 8.982}, "sites": [["La", "16c", 0.067, 0.067, 0.067], ["P", "12a", 0.375, 0, 0.25]], "relaxed_in": "r²SCAN+rVV10", "starting_structure": "a calculated one, made by putting other elements into a structure from the Materials Project or the Crystallography Open Database and relaxing it with the learned potential PET-OMat"}, "ground_state": {"method": "r²SCAN+rVV10", "program": "dft", "energy_above_hull_meV_per_atom": 16, "magnetic_order": "none"}, "notes_on_the_results": {"notes": ["Among the atoms of La, Vzz lies along 4 different directions.", "At P, a coarser mesh of k-points may change the gradient by up to a quarter, or by 0.04 × 10²¹ V/m² where it is small."]}, "run_times": {"this_property": ["r²SCAN+rVV10 single point with electric field gradients (14 atoms, 8×8×8 k-mesh): 11 s on 16 vCPUs (AMD EPYC).", "r²SCAN+rVV10 single point with electric field gradients (14 atoms, 7×7×7 k-mesh): 30 s on 4 vCPUs (AMD EPYC).", "Together these used 4.9 vCPU-minutes."]}}